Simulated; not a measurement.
{"film": "amorphous Ga–Zn oxide (Ga:Zn = 2:1)", "defect": "one F in place of an O", "series": "F atoms in place of O in amorphous Ga–Zn oxide (Ga:Zn = 2:1), from site to site", "method": "Plane-wave PAW DFT in our DFT code, at the one k-point (¼, ¼, ¼) and at the film's own fixed lattice. r²SCAN found the structures, with the middle of a smooth cutoff at 330 eV in the searches and then at 540 eV. HSE06, DD-PBE0 and HISS are single points at those structures, at 510 eV. DD-PBE0 has 1/ε∞ = 0.313 of exact exchange, by the film's calculated ε∞, and HISS is a double range-separated hybrid. An even number of electrons was relaxed without spin, and then tested for a lower magnetic state in r²SCAN, but not in the hybrids. \"HSE06, relaxed\" is no single point, but has each structure converged again in HSE06. At each charge DFT relaxed starting structures about the site. Where a first round of those gave a form of the wanted sort, with an even number of electrons, a learned potential proposed more. The lowest form of that sort was taken, which needn't be the lowest in the cell. Where hops were searched, it then settled, step by step, into any lower minimum that it reaches with its charge kept, either over less than 0.2 eV or, if that minimum is no hop away, by a way no higher than its lowest hop. The film wasn't annealed about it. At +1 it's the ion F⁻ at the chosen O's site, or within 2.5 Å of it. At −1, r²SCAN searched for a form that traps two further electrons on metals, of which one lies within 4.2 Å of that site or of the ion. Where there is none, or the level (+1/−1) lies over the conduction edge, it's a shallow donor as far as this search shows, and any such trap is at most metastable. Its starts had the ion at or beside its site, so that form and level are for an ion that has had no time to diffuse away. Parting into a neutral vacancy and a distant ion is often lower, and is estimated apart, where both were calculated. That adds the vacancy's formation energy to that of the added ion that is its cell's lowest in r²SCAN, with no interaction or barrier. Charge 0 wasn't searched, since all three traps of one electron that we tested gave it to the band in a larger cell. A formation energy has the Fermi level at the same method's conduction edge, counts F from ½F₂ and O from ½O₂ at rest, and has Kumagai and Oba's correction for a charge's images. A level (q/q′) is the Fermi level at which those charges' lowest forms tie. Unless they say otherwise, levels are counted from the same method's conduction edge in the perfect cell, with its atoms at rest, so a positive one is in the band. The valence edge is that cell's highest filled level, and a level under it means that the holes would rather be in the band. Two charges' forms may lie at different places, and what is calculated from both then includes the energy of that move. The edges are from a 2×2×2 mesh through Γ. Electrons that spread over more than a quarter of the atoms are the band's, and give no value. Atoms' charges and spins, lengths and harmonic wavenumbers are r²SCAN's, the last with all but the defect's own atoms held. A free energy adds the ideal gases, those atoms' modes and an O₂'s spin states, less the chosen O's three modes for each O of the film that those atoms include or replace, and no other change in the film's vibrations or edges. To see whether the glass itself had relaxed, each of r²SCAN's forms was undone and relaxed, which can miss a gain. A form one hop away wasn't, and may include one. It's the end of a hop that was recorded, and others may end lower. In, Ga and Zn count as bonded to O, F or N within 2.65, 2.35 and 2.5 Å, and to Cl within 0.35 more. Two anions are bonded within 2.1 Å, or 2.3 with Cl. A metal's count of O leaves out an added O₂. Its bond to O is broken or made if it passes that length by 0.15 Å on both sides. Coordinates are in Å from the middle of the defect's anions, or from the O that has most of a lone hole, as are a form's distances to the chosen site and to other forms. The film's change leaves out any atom that is added or taken out, with its bonds.", "film's_making": "The film is modelled by 8 cubic, periodic and stoichiometric cells of 168 atoms, with no surface and no hydrogen of their own. A learned potential cooled each from a melt, at 10 K/ps from 1,900 to 700 K, at no pressure. r²SCAN relaxed the cells to zero pressure, though a cube keeps a shear stress of about 1 GPa, and aged them: it put a vacancy (neutral, and +2) or a proton at each O, or a hydride beside each metal atom, relaxed, undid that and relaxed again, and kept any form that was over 0.04 eV lower with no O–O or metal–metal bond. A wider search can still find lower ones. A sputtered or ALD film isn't made so, and its structure may differ.", "known_errors": "At 30 sites of ten such defects in three compositions, r²SCAN's search was repeated with up to twice the starts and other random shakes. Of their 55 forms, 51 kept their energy within 0.05 eV. The other four differed by 0.3 to 0.5 eV (20 to 35% of r²SCAN's mean gap), two each way, so a search can miss a lower form. The two that fell were among the five traps beside F or Cl, so the level (+1/−1) may well be too high, there by 0.15 eV. In cells four times as large, relaxed again in r²SCAN at the lower cutoff and with no new search, 55 formation energies moved by 0.13 eV, and 39 levels by 0.12 (root mean squares; both about 9% of that gap). Those of charged added O, of two holes and of two trapped electrons moved by up to 0.5. At the same structures, 16 r²SCAN levels differed in VASP by 0.04 eV, and 47 formation energies by 0.08 (root mean squares; 3 and 6% of that gap). From each method's conduction edge, 27 two-electron levels of added O, and of N, F or Cl in an O's place, lay on average 0.60 eV higher in r²SCAN than in the RPA with G₀W₀'s edge, and 0.42 higher in HSE06 (20 and 14% of G₀W₀'s gap). DD-PBE0's and HISS's differed from the RPA's by 2 and 4% of it (root mean squares).", "lab_check": "No energy or level of this defect in an amorphous film was compared with a measurement, so those and their trends with composition are unchecked. In crystals, the enthalpies of making ZnF₂ and GaF₃ from their metals' oxides and F₂, with O₂ given off, were compared with measured ones, at 298 K and with r²SCAN's harmonic modes. HSE06's were 2.5% off (0.05 eV for each F; a root mean square), within our bar of 0.2 eV, r²SCAN's and DD-PBE0's 3%, and HISS's 6%. In crystalline In₂O₃ and ZnO, r²SCAN's search found no form that traps further electrons. That agrees with measured films of In₂O₃ and (Mg,Zn)O, in which F is a shallow donor, though most of their F gives no carrier. HSE06's gap of amorphous InGaZnO₄ is 21% under measured ones, and DD-PBE0's and HISS's are 8 to 9% over.", "cell": {"atoms": "Ga48 Zn24 O96", "side_Å": 12.8, "film's_density_g/cm³": 5.08}, "site": "cell 4, site 104 (Ga2Zn), an O that was chosen at random, apart from its cell's others", "that_O_in_the_perfect_film": {"its_metals_(and_how_many_O_each_has)": "Ga at 1.83 Å (4 O), Ga at 1.84 Å (5 O), Zn at 2.02 Å (4 O)", "Bader_charge_e": -1.32, "electron's_potential_energy_over_the_mean_at_O_eV": 0.25, "atoms_within_3.5_Å_of_it_xyz": "O 0.00 0.00 0.00; Ga 1.36 -0.60 -1.08; Ga -1.20 1.27 -0.56; Zn 0.43 -0.68 1.86; O -1.72 0.56 -2.22; O 2.32 -0.44 1.73; O 1.64 -2.39 -0.85; O -0.23 0.75 2.92; O 1.28 0.12 -2.77; O -0.87 2.71 1.13; O -2.88 1.05 0.34; O 2.97 0.32 -0.82; O -0.66 2.91 -1.34; Ga 3.00 1.01 0.88; Ga -0.31 0.73 -3.36; O 0.03 -2.52 2.42"}, "cell's_gap_eV": {"r²SCAN": 1.93, "HSE06": 3.16, "DD-PBE0": 4.5, "HISS": 4.12, "HSE06, relaxed": 3.23}, "calculated_static_permittivity_in_the_correction": 10.4, "charges": [{"charge": "+1", "starting_structures": "26, of which 1 went to another place or bonding", "it_is": "a fluoride ion", "its_anions": [{"atom": "F", "its_metals_(and_how_many_O_each_has)": "Ga at 1.91 Å (3 O), Ga at 1.91 Å (4 O)", "Bader_charge_e": -0.77}], "from_the_chosen_site_Å": 0.21, "film's_change": {"furthest_move": "Zn by 1.21 Å", "move_over_0.5_Å": "1 Zn", "bonds_made": "1 Zn–O"}, "atoms_within_3.5_Å_xyz": "F 0.00 0.00 0.00; Ga 1.41 -0.81 -1.00; Ga -1.39 1.21 -0.52; O -1.76 0.31 -2.09; O 1.20 -0.03 -2.64; O 2.27 -0.69 1.71; O -0.98 2.52 1.15; O -0.29 0.54 2.90; O 2.94 0.18 -0.73; O 1.55 -2.58 -0.72; O -2.95 0.84 0.45; O -0.78 2.76 -1.30; Ga 2.97 0.83 0.98; Zn 0.92 -0.90 3.01; Ga -0.39 0.53 -3.28; Ga 0.36 2.18 2.56; O 1.96 2.20 1.66", "its_own_atoms'_wavenumbers_cm⁻¹": [464, 317, 157], "formation_energy_eV": {"r²SCAN": -0.43, "HSE06": -0.1, "DD-PBE0": 0.44, "HISS": 0.29, "HSE06, relaxed": -0.1}, "of_which_the_images'_correction_in_r²SCAN_eV": 0.15, "to_add_for_a_free_energy_eV": {"against": "1 bar of F₂ and 0.2 bar of O₂", "100 °C": -0.06, "250 °C": -0.09, "400 °C": -0.11}}, {"charge": "−1", "starting_structures": "43, of which 19 shared their charge with a band, or had no bond to hold it", "it_is": "a fluoride ion, with two electrons trapped near it", "its_anions": [{"atom": "F", "its_metals_(and_how_many_O_each_has)": "Ga at 1.91 Å (4 O), Zn at 2.06 Å (3 O)", "Bader_charge_e": -0.8}], "trapped_electrons": {"of_the_highest_filled_level": "Ga with 3 O has 24% (and gains 0.88 e), Zn with 3 O has 17% (and gains 0.36 e)", "closest_of_those_metals": "Ga–Zn at 2.40 Å, against 3.14 in the perfect film"}, "from_the_chosen_site_Å": 0.96, "film's_change": {"furthest_move": "O by 2.51 Å", "move_over_0.5_Å": "6 O, 1 Zn and 4 Ga", "bonds_broken": "3 Ga–O and 2 Zn–O", "bonds_made": "8 Ga–O"}, "atoms_within_3.5_Å_xyz": "F 0.00 0.00 0.00; Ga 0.32 1.58 -1.03; Zn 1.31 -0.42 1.53; O 2.14 1.26 -1.00; O -0.53 0.81 -2.52; O -0.21 2.80 0.31; O -2.13 -1.02 1.58; O 1.00 1.18 2.50; O 0.75 -2.26 1.94; Ga -3.04 -0.47 0.12; Ga 2.66 -0.54 -1.47; O -2.78 1.33 -0.27; O 3.03 -0.37 0.64; Ga -1.89 2.40 0.92; Ga -1.12 -2.43 1.93; O -2.69 -1.40 -1.40; Zn -1.89 -0.55 -2.88", "its_own_atoms'_wavenumbers_cm⁻¹": [417, 299, 159], "trapped_electrons'_Kohn–Sham_level_from_the_conduction_edge_eV": {"r²SCAN": -1.14, "HSE06": -1.91, "DD-PBE0": -3.1, "HISS": -2.56, "HSE06, relaxed": -1.9}, "formation_energy_eV": {"r²SCAN": 1.05, "HSE06": 1.01, "DD-PBE0": 0.58, "HISS": 1.09, "HSE06, relaxed": 1.0}, "of_which_the_images'_correction_in_r²SCAN_eV": 0.07, "to_add_for_a_free_energy_eV": {"against": "1 bar of F₂ and 0.2 bar of O₂"}}], "between_the_charges'_forms_in_r²SCAN_Å": {"+1 and −1": 1.1}, "levels_from_the_conduction_edge_eV": {"(+1/−1)": {"r²SCAN": 0.74, "HSE06": 0.56, "DD-PBE0": 0.07, "HISS": 0.4, "HSE06, relaxed": 0.55}}, "stablest_of_these_charges_at_the_conduction_edge,_before_any_hop": {"r²SCAN": "+1", "HSE06": "+1", "DD-PBE0": "+1", "HISS": "+1", "HSE06, relaxed": "+1"}, "those_methods_agree_on_it": true, "formation_energy_of_this_site's_bare_vacancy,_before_any_settling_elsewhere,_by_charge_eV": {"+2": {"r²SCAN": 4.76, "HSE06": 5.25, "DD-PBE0": 6.47, "HISS": 6.4}, "0": {"r²SCAN": 3.88, "HSE06": 3.79, "DD-PBE0": 3.94, "HISS": 4.24, "HSE06, relaxed": 3.78}}, "energy_of_filling_it_from_½F₂,_with_electrons_at_the_conduction_edge_eV": {"from charge 0 to +1": {"r²SCAN": -4.31, "HSE06": -3.89, "DD-PBE0": -3.5, "HISS": -3.95, "HSE06, relaxed": -3.88}, "from charge +2 to +1": {"r²SCAN": -5.19, "HSE06": -5.35, "DD-PBE0": -6.03, "HISS": -6.12}}, "if_it_parts_into_that_vacancy_and_a_distant_ion": {"added_ions_compared_in_this_cell": 2, "formation_energy_of_the_lowest_at_−1_eV": {"r²SCAN": -3.49, "HSE06": -3.52, "DD-PBE0": -4.14, "HISS": -4.06, "HSE06, relaxed": -3.54}, "its_sum_with_the_neutral_vacancy's_eV": {"r²SCAN": 0.39, "HSE06": 0.27, "DD-PBE0": -0.2, "HISS": 0.18, "HSE06, relaxed": 0.24}, "that_sum_over_the_searched_form_at_−1_eV": {"r²SCAN": -0.67, "HSE06": -0.74, "DD-PBE0": -0.79, "HISS": -0.91, "HSE06, relaxed": -0.76}, "level_(+1/−1)_with_that_sum,_from_the_conduction_edge_eV": {"r²SCAN": 0.41, "HSE06": 0.18, "DD-PBE0": -0.32, "HISS": -0.06, "HSE06, relaxed": 0.17}}, "notes": ["In r²SCAN, HSE06, DD-PBE0, HISS and relaxed HSE06 it's a shallow donor here, unless the ion can leave its site behind, and this form at −1 is at most metastable."], "note_on_the_runs": "A run of rough relaxations has up to four, with the time of all and the steps of the longest.", "run_times": ["rough r²SCAN relaxations of a search, in our DFT code, 29 runs (168 atoms): 105 to 2,359 s each on 4 vCPUs (AMD EPYC, Intel Xeon).", "relaxations with a learned potential, and not DFT (168 atoms): 8 s on one shared H100.", "r²SCAN relaxation and single point, in our DFT code, 2 runs (168 atoms): 183 to 234 s each on 8 vCPUs (AMD EPYC, Intel Xeon).", "single points in HSE06, DD-PBE0, HISS, with the search for lower states, in our DFT code, 2 runs (168 atoms): 41 to 54 s each on one H100.", "HSE06 relaxation and single point, in our DFT code, 2 runs (168 atoms): 22 to 23 s each on one H100.", "r²SCAN force constants by finite differences, in our DFT code, 3 runs (168 atoms): 155 to 856 s each on 8 vCPUs (AMD EPYC, Intel Xeon).", "the molecule F₂ in each method, with its modes, in our DFT code (2 atoms): 292 s on 8 vCPUs (AMD EPYC).", "the molecule O₂ in each method, in our DFT code (2 atoms): 43 s on one H200.", "rough r²SCAN relaxations of a search, in our DFT code (168 atoms): 7 s on one H200.", "r²SCAN relaxation and single point, in our DFT code (168 atoms): 10 s on one H200.", "single points in HSE06, DD-PBE0, HISS, with the search for lower states, in our DFT code (168 atoms): 38 s on one H200.", "HSE06 relaxation and single point, in our DFT code (168 atoms): 18 s on one H200.", "single points in r²SCAN, HSE06, DD-PBE0, HISS, with the search for lower states, in our DFT code (168 atoms): 110 s on one H200.", "single points in HSE06, with the search for lower states, in our DFT code (168 atoms): 33 s on one H200."]}